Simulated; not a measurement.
{"formula": "Sc2TiPt9", "space_group": "P4/mmm", "property": "optical response and colour of a metal", "method": {"name": "r²SCAN", "program": "dft", "known_error": "In our tests on 21 metals, its reflectance near 633 nm missed the measured one by 4 percentage points in the median, but by 19 to 28 in copper, TiN and AuAl₂, and in an earlier test by 38 in VN."}, "notes": ["The spectrum is that of independent particles, without local fields or spin–orbit coupling. The free electrons' damping isn't calculated, but taken as 0.1 eV. The transitions between bands are smeared by 0.1 eV, and their lifetimes, which would smooth peaks and dips, are left out.", "A reflectance is a flat surface's at normal incidence, and the colour is that of its mirror reflection in daylight. They and ε are means over polarisations. The film is free-standing and has that mean ε, and the sunlight is AM1.5G. The sphere is far smaller than the wavelength, and a value for a range is a mean over photon energy.", "The lowest plasmon is taken as the first energy at which ε₁ rises through zero with an ε₂ under 2, or under 5 if that zero is sharp. The strongest peak of energy loss can lie far higher. Over 8 eV ε₁ often grazes zero, so the plasmon can be many eV wide, and another zero could have counted. Its energy hasn't been tested against measurement."], "values": {"unscreened_plasma_energy_of_free_electrons_eV": 3.95, "least_unscreened_plasma_energy_over_polarisations_eV": 3.79, "polarisation_of_plasmon_and_onset": "none, as they are those of the mean ε", "lowest_plasmon_eV": 11.6, "interband_onset_eV": null, "reflectance_percent": {"450 nm": 60, "550 nm": 61, "633 nm": 57, "650 nm": 57}, "permittivity_at_633_nm": {"ε1": 17, "ε2": 33}, "interband_ε2": {"0.5 eV": 19, "0.75 eV": 22, "1 eV": 24, "1.25 eV": 30, "1.5 eV": 34, "2 eV": 34, "3 eV": 30, "5 eV": 8.3}, "colour_CIELAB": {"L*": 82, "a*": -2, "b*": -1, "C*": 2}, "sunlight_absorbed_by_an_opaque_piece_percent": 42, "daylight_through_a_10_nm_film_percent": 10, "width_of_hyperbolic_range_eV": 0.0, "absorption_of_a_small_sphere_in_water_um2_per_um3": {"400 to 700 nm": 7.3, "700 to 1350 nm": 2.9}, "mean_interband_ε2_from_800_to_2500_nm": 26}, "structure": {"cell": {"a": 3.958, "c": 11.877}, "sites": [["Sc", "2g", 0, 0, 0.3337], ["Ti", "1a", 0, 0, 0], ["Pt", "1c", 0.5, 0.5, 0], ["Pt", "2e", 0, 0.5, 0.5], ["Pt", "2h", 0.5, 0.5, 0.3305], ["Pt", "4i", 0, 0.5, 0.1606]], "relaxed_in": "r²SCAN", "starting_structure": "a calculated one from the Alexandria database"}, "ground_state": {"method": "r²SCAN", "program": "dft", "energy_above_hull_meV_per_atom": 0, "magnetic_order": "none"}, "notes_on_the_results": {"notes": ["The free electrons' plasma energy is 3.95 eV (4.0 across c and 3.8 along c). The mean ε₁ first rises through zero at 0.62 eV, but with an ε₂ of 27 that is too damped to count as a plasmon. The lowest zero that is sharp, or has little loss, is the plasmon at 11.60 eV.", "Up to 8 eV, the mean ε₂ of the transitions between bands has a local peak of 38 at 2.3 eV. It is already over 1 at 0.3 eV, the lowest energy that is looked at, so no onset is given. A clear window, in which it stays under 1 just above the plasmon, is looked for only where the plasmon lies under 5 eV.", "The absorption of a small sphere of it in water has no strong, clear peak between 0.5 and 5 eV, but rises to 60 μm² per μm³ by 5 eV. The sphere's plasmon needs ε₁ near −3.5 and a small ε₂.", "From 2.46 eV to 2.93 eV, ε₁ is negative for one polarisation and positive for another. But to count as hyperbolic it has to be larger in size than ε₂ in both, and no such range is 0.05 eV wide. Within that stretch it comes nearest at 2.84 eV, where ε is −2.0 + 32i across c and 1.7 + 29i along c."]}, "run_times": {"this_property": ["r²SCAN single point with independent-particle optics (12 atoms, 324 k-points, 162-point k-mesh for the optics, 216 bands, k·p interpolation between the k-points): 2.7 min on 4 vCPUs (Intel Xeon)."]}}